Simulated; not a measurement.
{"material": "Fm-3m Ag(110) on Pm-3n Mo₃Si(110)", "family": "joints between two conductors", "design": {"substrate": "Mo3Si", "film": "Ag", "fit": 1}, "method": "One abrupt interface between two stoichiometric slabs in vacuum, at 0 K, with the film strained to the substrate. Indices are on the axes of each space group's standard setting. Each crystal was relaxed beforehand in r²SCAN+rVV10 in VASP. The learned potential PET-MAD ranked its faces and endings, and with D3 chose the arrangement, and but for magnetic metals and some other magnets set the film's thinning and inner displacements and each slab's far face, which DFT holds as they are. r²SCAN+rVV10 in our DFT code (PAW, 480 eV, dipole correction) relaxed up to 6 Å on each side of the interface, and the same atoms of each slab alone, for up to three pairs of endings. The values are those of the pair with the highest work of separation less the cost of its two cuts, which is the potential's less what the bare slabs gain in DFT.", "check_against_measurements": {"summary": "The works were compared with published values for 30 pairs. The 6 pairs of solid elements, whose values rest on estimated surface energies, were 0.27 J/m² off (root mean square), but the 24 of a metal on a carbide, nitride or boride, mostly measured as liquid drops and then raised by 28% (the median by which the solid metals' calculated surface energies exceed their liquids' measured surface tensions), were 1.3 J/m² too high on average, and their differences hardly beat predicting none (1.15 against 1.26 J/m²). The work functions of 41 faces, nearly all of elements, were 0.31 eV off, and 0.11 eV too low on average. Works between other compounds, and the distance, are unchecked. About a fifth of the library was added after this comparison: most of its magnets, ordered alloys and semimetals, every crystal of over 24 atoms, and those with Pr, Nd or a noble gas.", "properties": {"work of separation": {"bar": "missed, with an error in a change of 1.18 J/m², against a bar of 0.45 and 1.44 for predicting no change", "least_change_taken_as_resolved": "1.45 J/m²"}, "contact potential": {"bar": "missed, with an error in a change of 0.41 eV, against a bar of 0.30 and 0.82 for predicting no change", "least_change_taken_as_resolved": "0.45 eV"}}}, "warnings": ["Nothing tests how far the two crystals would react in time, or whether this interface could be grown. Other faces, endings or oxygen contents can give very different values."], "substrate": {"formula": "Mo3Si", "space_group": "Pm-3n", "lattice_lengths_A": [4.884, 4.884, 4.884], "face": "(110)", "cells_in_the_ending": 1, "outer_planes_before_relaxing": "Mo₂, Mo₂ at 0.9 Å, Mo₂ at 1.7 Å, Si₂ at 2.6 Å", "on_the_relaxed_bare_face": "each element's outermost atom lies at a depth of 0.0 Å for Mo and 2.5 Å for Si", "bare_work_function_eV": 3.89}, "film": {"formula": "Ag", "space_group": "Fm-3m", "lattice_lengths_A": [4.083, 4.083, 4.083], "face": "(110)", "cells_in_the_ending": 1, "outer_planes_before_relaxing": "Ag, Ag at 1.4 Å, Ag at 2.9 Å", "note": "The lattice lengths are the unstrained crystal's, and the bare levels the strained film's.", "bare_work_function_eV": 4.28}, "fit": "3 cells of Ag(110) on 1 of Mo₃Si(110), with [1-1-2] along [001], in 33.7 Å² and 56 atoms; the film is strained by −2.3% and −2.3% in the plane and +2.7% along its normal", "values": {"work_of_separation_J_per_m2": 3.34, "shortest_distance_across_A": 2.71, "contact_potential_eV": 0.39}, "standard_errors": {}, "definitions": {"work_of_separation_J_per_m2": "The energy to part the interface into two relaxed slabs, with the film still strained.", "shortest_distance_across_A": "The shortest distance between an atom of the substrate and one of the film.", "contact_potential_eV": "The film's work function less the substrate's, on the bare faces that join."}, "search": ["the learned potential PET-MAD, with D3's dispersion, relaxed 30 placings of 3 pairs of endings, and has a work of separation of 3.58 J/m² for this one", "Mo₃Si ends, before relaxing and in one cell of its face, in Mo₂, Mo₂ at 0.9 Å, Mo₂ at 1.7 Å, Si₂ at 2.6 Å"], "other_endings": ["in the same DFT with Mo₃Si ending in Si, Mo₂ at 0.9 Å, Mo₂ at 1.7 Å, Mo₂ at 2.6 Å (the cut goes through a plane of Si₂, and leaves it partly filled, with Si), which ranks 0.88 J/m² behind: contact potential −0.35 eV and work of separation 2.43 J/m², with a bare work function of 4.62 eV for Mo₃Si and Ag–Si nearest across (its joined cell's furthest atom, of Ag, moved 0.97 Å)", "in the same DFT with Mo₃Si ending in Si₂, Mo₂ at 0.9 Å, Mo₂ at 1.7 Å, Mo₂ at 2.6 Å, which ranks 1.20 J/m² behind: contact potential −0.39 eV and work of separation 2.14 J/m², with a bare work function of 4.67 eV for Mo₃Si and Ag–Si nearest across (its joined cell's furthest atom, of Ag, moved 0.22 Å)"], "bonding": "shortest distance across 2.71 Å (Ag–Mo, the film's atom first); contacts within 1.17 times their covalent radii and 0.7 Å of both atoms' shortest: Ag–Mo 44.5 per nm² at 2.71–3.30 Å", "structure": {"cell_A": [[4.884, 0.0, 0.0], [0.0, 6.908, 0.0], [0.0, 0.0, 38.4]], "symbols": "Si Si Mo Mo Mo Mo Mo Mo Si Si Mo Mo Mo Mo Mo Mo Si Si Mo Mo Mo Mo Mo Mo Si Si Mo Mo Mo Mo Mo Mo Ag Ag Ag Ag Ag Ag Ag Ag Ag Ag Ag Ag Ag Ag Ag Ag Ag Ag Ag Ag Ag Ag Ag Ag", "substrate_atoms": 32, "positions_from_the_learned_potential_A": [[0.01, 6.84, 7.03], [2.45, 3.53, 7.03], [2.45, 6.15, 7.61], [0.0, 4.21, 7.61], [1.22, 1.73, 8.55], [3.67, 1.73, 8.55], [2.44, 4.4, 9.41], [0.0, 5.96, 9.4], [0.0, 3.45, 10.23], [2.44, 0.01, 10.23], [2.44, 2.59, 11.09], [0.0, 0.87, 11.09], [1.22, 5.18, 11.96], [3.66, 5.18, 11.96], [2.44, 0.86, 12.82], [0.0, 2.59, 12.82], [0.0, 0.0, 13.69], [2.44, 3.45, 13.69], [2.44, 6.03, 14.54], [4.88, 4.33, 14.54], [1.22, 1.72, 15.41], [3.66, 1.73, 15.43], [2.43, 4.29, 16.26], [0.01, 6.07, 16.26], [0.02, 3.44, 17.07], [2.42, 0.01, 17.07], [2.42, 2.51, 18.07], [0.02, 0.94, 18.07], [1.22, 5.18, 18.79], [3.66, 5.18, 18.58], [2.68, 0.54, 19.59], [4.66, 2.92, 19.59], [4.48, 2.88, 31.37], [2.04, 2.88, 29.98], [4.48, 2.88, 28.47], [2.04, 2.88, 27.0], [4.49, 2.87, 25.51], [2.05, 2.89, 24.03], [4.53, 2.84, 22.55], [2.11, 2.95, 21.06], [1.22, 5.18, 31.37], [3.67, 5.18, 29.98], [1.23, 5.18, 28.47], [3.67, 5.18, 27.0], [1.23, 5.18, 25.52], [3.67, 5.19, 24.08], [1.23, 5.18, 22.56], [3.67, 5.19, 21.29], [2.85, 0.58, 31.37], [0.41, 0.58, 29.98], [2.85, 0.58, 28.47], [0.41, 0.58, 27.0], [2.85, 0.59, 25.51], [0.4, 0.57, 24.03], [2.81, 0.62, 22.55], [0.35, 0.5, 21.06]], "relaxed_positions_A": [[0.01, 6.84, 7.03], [2.45, 3.53, 7.03], [2.45, 6.15, 7.61], [0.0, 4.21, 7.61], [1.22, 1.73, 8.55], [3.67, 1.73, 8.55], [2.44, 4.4, 9.41], [0.0, 5.96, 9.4], [0.0, 3.45, 10.23], [2.44, 0.01, 10.23], [2.44, 2.59, 11.09], [0.0, 0.87, 11.09], [1.22, 5.18, 11.96], [3.66, 5.18, 11.96], [2.44, 0.86, 12.82], [0.0, 2.59, 12.82], [0.0, 0.0, 13.69], [2.44, 3.45, 13.69], [2.44, 6.03, 14.55], [4.89, 4.33, 14.55], [1.22, 1.73, 15.4], [3.66, 1.73, 15.41], [2.42, 4.27, 16.28], [0.02, 6.09, 16.28], [-0.0, 3.44, 17.09], [2.45, 0.01, 17.09], [2.42, 2.51, 18.11], [0.02, 0.94, 18.11], [1.22, 5.18, 18.77], [3.66, 5.18, 18.63], [2.71, 0.57, 19.65], [4.62, 2.89, 19.65], [4.48, 2.88, 31.46], [2.04, 2.88, 30.07], [4.48, 2.88, 28.55], [2.04, 2.88, 27.08], [4.49, 2.87, 25.58], [2.05, 2.89, 24.12], [4.53, 2.83, 22.59], [2.08, 2.98, 21.06], [1.22, 5.18, 31.46], [3.66, 5.18, 30.07], [1.22, 5.19, 28.55], [3.67, 5.18, 27.08], [1.22, 5.18, 25.62], [3.67, 5.18, 24.16], [1.22, 5.18, 22.66], [3.67, 5.18, 21.34], [2.85, 0.58, 31.46], [0.41, 0.58, 30.07], [2.85, 0.58, 28.55], [0.41, 0.58, 27.08], [2.84, 0.59, 25.58], [0.39, 0.57, 24.12], [2.8, 0.63, 22.59], [0.36, 0.48, 21.07]], "largest_force_eV_per_A": 0.005}, "run_times": ["structure search with the learned potential PET-MAD and D3 (56 atoms): 122 s on 16 vCPUs (AMD EPYC).", "r²SCAN+rVV10 relaxation of a slab in our DFT code, 7 runs (24 to 56 atoms): 26 to 163 s each on 16 vCPUs (AMD EPYC).", "r²SCAN+rVV10 single point of a slab in our DFT code, 7 runs (24 to 56 atoms): 49 to 151 s each on 16 vCPUs (AMD EPYC, Intel Xeon)."]}